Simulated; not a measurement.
{"series": "Pt adatoms on graphene, under strain", "what_changes": "the biaxial strain", "about": "These values are gathered from the members' own records, and the series may have further members that aren't given here. A pair of members is compared in the methods that have both. The methods disagree on it if two put it in opposite orders, each by more than any stated margin, and it's otherwise too close to tell if one is within that margin. Signs are counted likewise. A percentage is null where the mean size is within the margin. Agreement between methods doesn't show that they're right.", "quantities": [{"quantity": "barrier for hopping, in the easiest direction, in eV", "methods_and_checks": ["Plane-wave PAW in the DFT code. Sites and paths were searched on a learned potential that was corrected to each member's first method, and were converged in every semilocal one, while any hybrid's values are single points. A barrier for hopping is the highest saddle on the lowest route that was found from the adatom's lowest site to a copy of it, less that site's energy. On flat faces, mostly of metals, r²SCAN+rVV10's barriers have a median error of 26% against 87 measurements, which misses our mark of 20%. Only 9 of them weren't on metals."], "members": [{"member": "no strain", "r²SCAN+rVV10": 0.176, "rev-vdW-DF2": 0.154, "PBEsol": 0.159}, {"member": "1.5% of biaxial tension", "r²SCAN+rVV10": 0.176, "rev-vdW-DF2": 0.154, "PBEsol": 0.155}, {"member": "3% of biaxial tension", "r²SCAN+rVV10": 0.183, "rev-vdW-DF2": 0.16, "PBEsol": 0.157}], "agreement": {"margin": 0.02, "all methods": {"on_each_member's_sign": {"agree": 3, "disagree": 0}, "on_each_pair's_order": {"agree": 0, "disagree": 0, "too_close_to_tell": 3}}, "rev-vdW-DF2 against r²SCAN+rVV10": {"on_each_member's_sign": {"agree": 3, "disagree": 0}, "on_each_pair's_order": {"agree": 0, "disagree": 0, "too_close_to_tell": 3}, "mean_difference": -0.0223, "mean_absolute_difference_as_percent_of_the_mean_size": 12.5, "mean_absolute_difference_in_changes_between_members_as_percent_of_their_mean_size": null}, "PBEsol against r²SCAN+rVV10": {"on_each_member's_sign": {"agree": 3, "disagree": 0}, "on_each_pair's_order": {"agree": 0, "disagree": 0, "too_close_to_tell": 3}, "mean_difference": -0.0213, "mean_absolute_difference_as_percent_of_the_mean_size": 12.0, "mean_absolute_difference_in_changes_between_members_as_percent_of_their_mean_size": null}}}, {"quantity": "adsorption energy, in eV", "methods_and_checks": ["Plane-wave PAW in the DFT code. Sites and paths were searched on a learned potential that was corrected to each member's first method, and were converged in every semilocal one, while any hybrid's values are single points. An adsorption energy is from the clean slab and the free atom, and is negative where the atom binds. Against 26 measured adsorption energies of metal atoms, nearly all on metals, r²SCAN+rVV10's median error is 26% (0.53 eV; always guessing the measured median gives 15%), and it binds too strongly in 21. That misses our mark of 10%."], "members": [{"member": "no strain", "r²SCAN+rVV10": -1.741, "rev-vdW-DF2": -1.869, "PBEsol": -2.115}, {"member": "1.5% of biaxial tension", "r²SCAN+rVV10": -1.845, "rev-vdW-DF2": -1.962, "PBEsol": -2.22}, {"member": "3% of biaxial tension", "r²SCAN+rVV10": -1.974, "rev-vdW-DF2": -2.08, "PBEsol": -2.352}], "agreement": {"margin": 0.02, "all methods": {"on_each_member's_sign": {"agree": 3, "disagree": 0}, "on_each_pair's_order": {"agree": 3, "disagree": 0}}, "rev-vdW-DF2 against r²SCAN+rVV10": {"on_each_member's_sign": {"agree": 3, "disagree": 0}, "on_each_pair's_order": {"agree": 3, "disagree": 0}, "mean_difference": -0.117, "mean_absolute_difference_as_percent_of_the_mean_size": 6.3, "mean_absolute_difference_in_changes_between_members_as_percent_of_their_mean_size": 9.4}, "PBEsol against r²SCAN+rVV10": {"on_each_member's_sign": {"agree": 3, "disagree": 0}, "on_each_pair's_order": {"agree": 3, "disagree": 0}, "mean_difference": -0.376, "mean_absolute_difference_as_percent_of_the_mean_size": 20.3, "mean_absolute_difference_in_changes_between_members_as_percent_of_their_mean_size": 1.7}}}]}